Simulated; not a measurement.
{"formula": "K2TeI4Cl2", "space_group": "C2/m", "property": "electric field gradients and quadrupole couplings", "method": {"name": "r²SCAN+rVV10", "program": "dft", "known_error": "In our tests on 74 crystals, 83 quadrupole couplings of various elements lay typically 10% from the measured ones, and within 25% four times in five, though small ones can be far off."}, "notes": ["The gradients are for atoms at rest. Vzz is the tensor's principal value of largest size. A coupling is the size of eQVzz/h, for the isotope's tabulated quadrupole moment Q (Stone, IAEA, INDC(NDS)-0833, 2021).", "Spin–orbit coupling is left out, which can move the gradients at and beside Te and I. In our tests it moved some heavy elements' by next to nothing, and Bi's in Bi₂Se₃ by over half.", "The remaining notes are on the crystal's structure and ground state.", "The gap of a halide in r²SCAN+rVV10 is typically 25 to 35% too narrow, by our tests.", "With spin–orbit coupling a gap in r²SCAN+rVV10 is usually too narrow, so it needn't be nearer the real one than the gap without."], "values": {"sites": {"K": {"Vzz_1e21_V_per_m2": -1.05, "asymmetry": 0.12, "isotope": "39K", "quadrupole_coupling_size_MHz": 1.53, "highest_NQR_line_MHz": 0.766}, "Te": {"Vzz_1e21_V_per_m2": 22.0, "asymmetry": 0.01}, "I": {"Vzz_1e21_V_per_m2": 56.7, "asymmetry": 0.09, "isotope": "127I", "quadrupole_coupling_size_MHz": 944, "highest_NQR_line_MHz": 283}, "Cl": {"Vzz_1e21_V_per_m2": 16.9, "asymmetry": 0.02, "Vzz_axis": "towards a neighbouring Te", "isotope": "35Cl", "quadrupole_coupling_size_MHz": 33.4, "highest_NQR_line_MHz": 16.7}}}, "structure": {"cell": {"a": 13.03, "b": 8.097, "c": 8.088, "beta": 128.96}, "sites": [["K", "4i", 0.2504, 0, 0.7921], ["Te", "2a", 0, 0, 0], ["I", "8j", 0.0388, 0.2556, 0.2923], ["Cl", "4i", 0.2461, 0, 0.1802]], "relaxed_in": "r²SCAN+rVV10", "starting_structure": "a calculated one, made by putting other elements into a structure from the Materials Project or the Crystallography Open Database and relaxing it with the learned potential PET-OMat"}, "ground_state": {"method": "r²SCAN+rVV10", "program": "dft", "energy_above_hull_meV_per_atom": 33, "magnetic_order": "none"}, "notes_on_the_results": {"notes": ["By Löwdin's projections, Cl's p orbital along the axis of Vzz holds 1.62 electrons, and the two across it 1.95 each on average. These counts move charge from anions to cations, so they compare only between sites with like neighbours, and to about 0.03 electron. In our tests such counts followed large changes of a gradient, but not always those of about 10%."]}, "run_times": {"this_property": ["r²SCAN+rVV10 single point with electric field gradients (9 atoms, 5×5×5 k-mesh): 26 s on 4 vCPUs (Intel Xeon).", "r²SCAN+rVV10 single point (9 atoms, 5×5×5 k-mesh): 33 s on 4 vCPUs (Intel Xeon).", "Together these used 3.9 vCPU-minutes."]}}